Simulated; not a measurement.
{"formula": "LaSnSb", "space_group": "Cmcm", "property": "Mössbauer parameters", "of": {"nucleus": "121Sb"}, "method": {"name": "r²SCAN+rVV10", "program": "dft", "known_error": "In our tests its isomer shifts missed 16 measured ones by 0.5 mm/s on average, and its quadrupole couplings missed 83 measured ones of various elements, three of them Sb's, by 10% in the median."}, "notes": ["The parameters are for atoms at rest. Velocities are for the γ ray of 37.13 keV. The coupling is eQVzz, for the ground level's tabulated quadrupole moment Q of −543 mb (Stone, IAEA, INDC(NDS)-0833, 2021).", "The isomer shift is against InSb, from the density at the nucleus by a straight line that is fitted to the measured shifts of 16 sites. In our tests that line put InSb itself at +0.47 mm/s, and not at zero. How well it ranks similar crystals hasn't been tested.", "Spin–orbit coupling is left out, which can move the gradients at and beside Sn and Sb. In our tests it moved some heavy elements' by next to nothing, and Bi's in Bi₂Se₃ by over half.", "Where the asymmetry is near 1, the signs and Vzz's axis say little."], "values": {"sites": {"Sb": {"isomer_shift_mm_per_s": -0.86, "quadrupole_coupling_mm_per_s": -15.96, "Vzz_1e21_V_per_m2": 36.4, "asymmetry": 0.85, "Vzz_axis": "along b"}}}, "structure": {"cell": {"a": 4.563, "b": 17.303, "c": 4.415}, "sites": [["La", "4c", 0, 0.1013, 0.25], ["Sn", "4c", 0, 0.7492, 0.25], ["Sb", "4c", 0, 0.4343, 0.25]], "relaxed_in": "r²SCAN+rVV10", "starting_structure": "a calculated one from the Alexandria database"}, "ground_state": {"method": "r²SCAN+rVV10", "program": "dft", "energy_above_hull_meV_per_atom": 130, "magnetic_order": "none"}, "notes_on_the_results": {"notes": ["By Löwdin's projections, Sb's valence shell holds 1.61 s and 3.39 p electrons, of which the p orbital along the axis of Vzz holds 0.93 electrons, and the two across it 1.23 each on average. These counts move charge from anions to cations, so they compare only between sites with like neighbours, and to about 0.03 electron. In our tests such counts followed large changes of a gradient, but not always those of about 10%. In a few test crystals an s electron was worth about −19 mm/s of shift, and a p electron +1."]}, "run_times": {"this_property": ["r²SCAN+rVV10 single point with electric field gradients, 2 runs (6 atoms): 12 s (1,188 k-points) and 22 s (2,400 k-points) on 16 vCPUs.", "r²SCAN+rVV10 single point (6 atoms, 512 k-points): 30 s on 4 vCPUs (AMD EPYC).", "Together these used 11 vCPU-minutes."]}}